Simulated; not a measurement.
{"material": "amorphous Ta₀.₉Pr₀.₁O₂.₄ on GaN", "family": "amorphous insulators on GaN and silicon carbide", "design": {"channel": "GaN", "host": "Ta", "guest": "Pr", "share": 0.1, "nitrogen": 0}, "what": "one periodic stack of amorphous Ta₀.₉Pr₀.₁O₂.₄ and GaN(0001), with two interfaces", "formula": "Ga120Pr3Ta27H18N120O81", "method": "Quenched from the melt with the learned potential PET-MAD, and partly relaxed in r²SCAN (our DFT code) with the channel's inner planes held. The barriers use this stack's line-up, HSE06 edges for the channel, and dielectric-dependent PBE0 edges for the vibrating glass. The channel is two mirrored halves, whose backs are capped with hydrogen and face each other across a gap.", "check_against_measurements": {"summary": "Barriers for holes were compared with 18 photoemission values from three groups, mostly of simple oxides on GaN. A change of insulator within one group's values was 0.63 eV off, against 1.03 eV for predicting no change, but among the metal oxides alone it was hardly better than predicting no change. Barriers for electrons failed the same check (1.6 eV off, no better than no change), and oxynitrides, the interface's own dipole and the other properties are unchecked.", "properties": {"barrier for holes": {"bar": "missed, with an error in a change of 0.63 eV, where 0.5 was allowed and predicting no change gives 1.03", "least_change_taken_as_resolved": "0.65 eV"}}, "failed": {"barrier for electrons": "an error in a change of 1.63 eV, against a bar of 0.50 and 1.60 for predicting no change"}}, "known_limit": "Against 12 measured cases on GaN and SiC, ten of this method's conduction edges were within about 0.8 eV, as often high as low. MgO's was about 3 eV too low, and that of an oxide of Al and Ti 1.5 eV too high. So a change in the barrier for electrons between insulators was no better than predicting none. Where our DFT code holds a lanthanide's 4f shell in the core, it uses pslibrary's PAW files with an added f projector. That projector was set by agreement with VASP, so a repeat in VASP isn't wholly independent.", "caveats": ["The learned potential treated Pr as La. DFT has Pr with its 4f shell in the core, so the edges leave out any 4f levels.", "By our own rule, a cell is partly crystallised if its cations' strongest Bragg peak is over half a perfect crystal's. Glassy ones have 0.15 to 0.4 of it, and some lie between.", "The hybrid's gaps of these glasses can miss those of real films by about 2 eV either way. Silica's is 9.9 eV against a measured 8.9 (Afanas'ev and Stesmans, 2000), and MgO's barriers on GaN are 2.3 eV for holes and 0.1 for electrons, against a measured 1.2 and 2.8 (Supardan and colleagues, 2019)."], "against_photoemission": "This very pair wasn't compared. In the check's Ta₂O₅ on GaN, the insulator's conduction edge over the channel's valence edge is 0.78 eV above one group's measured value, and the barrier for holes is 0.44 eV above one group's measured value. This design may miss by another amount.", "quench_ps": 13.8, "partly_crystallised": false, "strongest_bragg_peak_of_the_cations": 0.229, "barriers_ev": {"electrons": 1.06, "holes": 1.366}, "r2scan_gap_at_one_k_point_ev": 2.276, "largest_force_left_ev_angstrom": 0.093, "structure_from_learned_potential": {"lattice_angstrom": [[9.567, 5.524, 0.0], [-9.567, 5.524, 0.0], [0.0, 0.0, 46.748]], "sites_fractional": [["Ga", 0.9949, 0.4952, 0.597], ["Ga", 0.1659, 0.8331, 0.6008], ["Ga", 0.9973, 0.0017, 0.5991], ["Ga", 0.1627, 0.3344, 0.5993], ["Ga", 0.3334, 0.6665, 0.6016], ["Ga", 0.3285, 0.1662, 0.5977], ["Ga", 0.4976, 0.5001, 0.5992], ["Ga", 0.6665, 0.8332, 0.5998], ["Ga", 0.4953, 0.0015, 0.6004], ["Ga", 0.6569, 0.3354, 0.6019], ["Ga", 0.8352, 0.664, 0.6023], ["Ga", 0.8307, 0.1678, 0.5982], ["N", 0.1662, 0.6664, 0.5872], ["N", 0.3276, 0.9977, 0.5858], ["N", 0.1629, 0.1681, 0.5854], ["N", 0.3304, 0.5009, 0.5863], ["N", 0.4988, 0.8353, 0.5872], ["N", 0.4933, 0.3327, 0.5852], ["N", 0.6703, 0.6666, 0.5871], ["N", 0.8298, 0.9996, 0.5861], ["N", 0.6618, 0.1696, 0.5875], ["N", 0.8273, 0.4968, 0.5865], ["N", 0.9985, 0.8327, 0.5876], ["N", 0.9979, 0.3322, 0.5845], ["Ga", 0.1677, 0.6672, 0.5449], ["Ga", 0.3324, 0.9993, 0.5444], ["Ga", 0.1663, 0.1672, 0.5442], ["Ga", 0.3329, 0.5002, 0.5447], ["Ga", 0.4997, 0.8336, 0.5451], ["Ga", 0.4996, 0.3335, 0.5442], ["Ga", 0.6679, 0.6667, 0.5451], ["Ga", 0.8328, 0.9998, 0.5444], ["Ga", 0.6656, 0.1676, 0.5452], ["Ga", 0.8315, 0.4995, 0.5448], ["Ga", 0.9997, 0.8328, 0.5452], ["Ga", 0.0003, 0.333, 0.5436], ["N", 0.0, 0.5, 0.5309], ["N", 0.1667, 0.8333, 0.5309], ["N", 0.0, 0.0, 0.5309], ["N", 0.1667, 0.3333, 0.5309], ["N", 0.3333, 0.6667, 0.5309], ["N", 0.3333, 0.1667, 0.5309], ["N", 0.5, 0.5, 0.5309], ["N", 0.6667, 0.8333, 0.5309], ["N", 0.5, 0.0, 0.5309], ["N", 0.6667, 0.3333, 0.5309], ["N", 0.8333, 0.6667, 0.5309], ["N", 0.8333, 0.1667, 0.5309], ["Ga", 0.0, 0.5, 0.4891], ["Ga", 0.1667, 0.8333, 0.4891], ["Ga", 0.0, 0.0, 0.4891], ["Ga", 0.1667, 0.3333, 0.4891], ["Ga", 0.3333, 0.6667, 0.4891], ["Ga", 0.3333, 0.1667, 0.4891], ["Ga", 0.5, 0.5, 0.4891], ["Ga", 0.6667, 0.8333, 0.4891], ["Ga", 0.5, 0.0, 0.4891], ["Ga", 0.6667, 0.3333, 0.4891], ["Ga", 0.8333, 0.6667, 0.4891], ["Ga", 0.8333, 0.1667, 0.4891], ["N", 0.1667, 0.6667, 0.4754], ["N", 0.3333, 1.0, 0.4754], ["N", 0.1667, 0.1667, 0.4754], ["N", 0.3333, 0.5, 0.4754], ["N", 0.5, 0.8333, 0.4754], ["N", 0.5, 0.3333, 0.4754], ["N", 0.6667, 0.6667, 0.4754], ["N", 0.8333, 1.0, 0.4754], ["N", 0.6667, 0.1667, 0.4754], ["N", 0.8333, 0.5, 0.4754], ["N", 0.0, 0.8333, 0.4754], ["N", 1.0, 0.3333, 0.4754], ["Ga", 0.1667, 0.6667, 0.4335], ["Ga", 0.3333, 1.0, 0.4335], ["Ga", 0.1667, 0.1667, 0.4335], ["Ga", 0.3333, 0.5, 0.4335], ["Ga", 0.5, 0.8333, 0.4335], ["Ga", 0.5, 0.3333, 0.4335], ["Ga", 0.6667, 0.6667, 0.4335], ["Ga", 0.8333, 1.0, 0.4335], ["Ga", 0.6667, 0.1667, 0.4335], ["Ga", 0.8333, 0.5, 0.4335], ["Ga", 0.0, 0.8333, 0.4335], ["Ga", 1.0, 0.3333, 0.4335], ["N", 0.0, 0.5, 0.4198], ["N", 0.1667, 0.8333, 0.4198], ["N", 0.0, 0.0, 0.4198], ["N", 0.1667, 0.3333, 0.4198], ["N", 0.3333, 0.6667, 0.4198], ["N", 0.3333, 0.1667, 0.4198], ["N", 0.5, 0.5, 0.4198], ["N", 0.6667, 0.8333, 0.4198], ["N", 0.5, 0.0, 0.4198], ["N", 0.6667, 0.3333, 0.4198], ["N", 0.8333, 0.6667, 0.4198], ["N", 0.8333, 0.1667, 0.4198], ["Ga", 0.0, 0.5, 0.378], ["Ga", 0.1667, 0.8333, 0.378], ["Ga", 0.0, 0.0, 0.378], ["Ga", 0.1667, 0.3333, 0.378], ["Ga", 0.3333, 0.6667, 0.378], ["Ga", 0.3333, 0.1667, 0.378], ["Ga", 0.5, 0.5, 0.378], ["Ga", 0.6667, 0.8333, 0.378], ["Ga", 0.5, 0.0, 0.378], ["Ga", 0.6667, 0.3333, 0.378], ["Ga", 0.8333, 0.6667, 0.378], ["Ga", 0.8333, 0.1667, 0.378], ["N", 0.1667, 0.6667, 0.3643], ["N", 0.3333, 1.0, 0.3643], ["N", 0.1667, 0.1667, 0.3643], ["N", 0.3333, 0.5, 0.3643], ["N", 0.5, 0.8333, 0.3643], ["N", 0.5, 0.3333, 0.3643], ["N", 0.6667, 0.6667, 0.3643], ["N", 0.8333, 1.0, 0.3643], ["N", 0.6667, 0.1667, 0.3643], ["N", 0.8333, 0.5, 0.3643], ["N", 0.0, 0.8333, 0.3643], ["N", 1.0, 0.3333, 0.3643], ["H", 0.3333, 1.0, 0.3424], ["H", 0.1667, 0.1667, 0.3424], ["H", 0.3333, 0.5, 0.3424], ["H", 0.5, 0.8333, 0.3424], ["H", 0.6667, 0.6667, 0.3424], ["H", 0.6667, 0.1667, 0.3424], ["H", 0.8333, 0.5, 0.3424], ["H", 0.0, 0.8333, 0.3424], ["H", 1.0, 0.3333, 0.3424], ["Ga", 0.0026, 0.5022, 0.0029], ["Ga", 0.1665, 0.8319, 0.9997], ["Ga", 0.0073, 0.0075, 0.9986], ["Ga", 0.1671, 0.335, 0.9999], ["Ga", 0.3364, 0.6699, 0.9998], ["Ga", 0.3387, 0.1747, 0.9997], ["Ga", 0.5002, 0.4994, 0.0018], ["Ga", 0.6733, 0.8337, 0.0009], ["Ga", 0.5077, 0.0053, 0.9985], ["Ga", 0.6705, 0.333, 0.9997], ["Ga", 0.8325, 0.6658, 0.9993], ["Ga", 0.8322, 0.1661, 0.9999], ["N", 0.172, 0.6712, 0.0151], ["N", 0.3358, 0.0026, 0.0111], ["N", 0.1701, 0.1705, 0.0138], ["N", 0.3323, 0.5017, 0.0131], ["N", 0.5051, 0.8365, 0.0124], ["N", 0.5027, 0.3344, 0.015], ["N", 0.6681, 0.6664, 0.0145], ["N", 0.8385, 0.0022, 0.014], ["N", 0.6693, 0.168, 0.0146], ["N", 0.8348, 0.5019, 0.0139], ["N", 0.0002, 0.8357, 0.0119], ["N", 0.0005, 0.3316, 0.014], ["Ga", 0.1679, 0.6677, 0.0561], ["Ga", 0.3341, 0.0007, 0.0545], ["Ga", 0.1669, 0.167, 0.0554], ["Ga", 0.3328, 0.5001, 0.0554], ["Ga", 0.501, 0.8342, 0.055], ["Ga", 0.5003, 0.3331, 0.0559], ["Ga", 0.6673, 0.6667, 0.0558], ["Ga", 0.8346, 0.0007, 0.0554], ["Ga", 0.6673, 0.1671, 0.0557], ["Ga", 0.8328, 0.4999, 0.0556], ["Ga", 0.9997, 0.8337, 0.0547], ["Ga", 0.9998, 0.3322, 0.0556], ["N", 0.0, 0.5, 0.0692], ["N", 0.1667, 0.8333, 0.0692], ["N", 0.0, 0.0, 0.0692], ["N", 0.1667, 0.3333, 0.0692], ["N", 0.3333, 0.6667, 0.0692], ["N", 0.3333, 0.1667, 0.0692], ["N", 0.5, 0.5, 0.0692], ["N", 0.6667, 0.8333, 0.0692], ["N", 0.5, 0.0, 0.0692], ["N", 0.6667, 0.3333, 0.0692], ["N", 0.8333, 0.6667, 0.0692], ["N", 0.8333, 0.1667, 0.0692], ["Ga", 0.0, 0.5, 0.1111], ["Ga", 0.1667, 0.8333, 0.1111], ["Ga", 0.0, 0.0, 0.1111], ["Ga", 0.1667, 0.3333, 0.1111], ["Ga", 0.3333, 0.6667, 0.1111], ["Ga", 0.3333, 0.1667, 0.1111], ["Ga", 0.5, 0.5, 0.1111], ["Ga", 0.6667, 0.8333, 0.1111], ["Ga", 0.5, 0.0, 0.1111], ["Ga", 0.6667, 0.3333, 0.1111], ["Ga", 0.8333, 0.6667, 0.1111], ["Ga", 0.8333, 0.1667, 0.1111], ["N", 0.1667, 0.6667, 0.1248], ["N", 0.3333, 1.0, 0.1248], ["N", 0.1667, 0.1667, 0.1248], ["N", 0.3333, 0.5, 0.1248], ["N", 0.5, 0.8333, 0.1248], ["N", 0.5, 0.3333, 0.1248], ["N", 0.6667, 0.6667, 0.1248], ["N", 0.8333, 1.0, 0.1248], ["N", 0.6667, 0.1667, 0.1248], ["N", 0.8333, 0.5, 0.1248], ["N", 0.0, 0.8333, 0.1248], ["N", 1.0, 0.3333, 0.1248], ["Ga", 0.1667, 0.6667, 0.1667], ["Ga", 0.3333, 1.0, 0.1667], ["Ga", 0.1667, 0.1667, 0.1667], ["Ga", 0.3333, 0.5, 0.1667], ["Ga", 0.5, 0.8333, 0.1667], ["Ga", 0.5, 0.3333, 0.1667], ["Ga", 0.6667, 0.6667, 0.1667], ["Ga", 0.8333, 1.0, 0.1667], ["Ga", 0.6667, 0.1667, 0.1667], ["Ga", 0.8333, 0.5, 0.1667], ["Ga", 0.0, 0.8333, 0.1667], ["Ga", 1.0, 0.3333, 0.1667], ["N", 0.0, 0.5, 0.1804], ["N", 0.1667, 0.8333, 0.1804], ["N", 0.0, 0.0, 0.1804], ["N", 0.1667, 0.3333, 0.1804], ["N", 0.3333, 0.6667, 0.1804], ["N", 0.3333, 0.1667, 0.1804], ["N", 0.5, 0.5, 0.1804], ["N", 0.6667, 0.8333, 0.1804], ["N", 0.5, 0.0, 0.1804], ["N", 0.6667, 0.3333, 0.1804], ["N", 0.8333, 0.6667, 0.1804], ["N", 0.8333, 0.1667, 0.1804], ["Ga", 0.0, 0.5, 0.2222], ["Ga", 0.1667, 0.8333, 0.2222], ["Ga", 0.0, 0.0, 0.2222], ["Ga", 0.1667, 0.3333, 0.2222], ["Ga", 0.3333, 0.6667, 0.2222], ["Ga", 0.3333, 0.1667, 0.2222], ["Ga", 0.5, 0.5, 0.2222], ["Ga", 0.6667, 0.8333, 0.2222], ["Ga", 0.5, 0.0, 0.2222], ["Ga", 0.6667, 0.3333, 0.2222], ["Ga", 0.8333, 0.6667, 0.2222], ["Ga", 0.8333, 0.1667, 0.2222], ["N", 0.1667, 0.6667, 0.2359], ["N", 0.3333, 1.0, 0.2359], ["N", 0.1667, 0.1667, 0.2359], ["N", 0.3333, 0.5, 0.2359], ["N", 0.5, 0.8333, 0.2359], ["N", 0.5, 0.3333, 0.2359], ["N", 0.6667, 0.6667, 0.2359], ["N", 0.8333, 1.0, 0.2359], ["N", 0.6667, 0.1667, 0.2359], ["N", 0.8333, 0.5, 0.2359], ["N", 0.0, 0.8333, 0.2359], ["N", 1.0, 0.3333, 0.2359], ["H", 0.3333, 1.0, 0.2577], ["H", 0.1667, 0.1667, 0.2577], ["H", 0.3333, 0.5, 0.2577], ["H", 0.5, 0.8333, 0.2577], ["H", 0.6667, 0.6667, 0.2577], ["H", 0.6667, 0.1667, 0.2577], ["H", 0.8333, 0.5, 0.2577], ["H", 0.0, 0.8333, 0.2577], ["H", 1.0, 0.3333, 0.2577], ["O", 0.7107, 0.9629, 0.9094], ["O", 0.4864, 0.0964, 0.9093], ["O", 0.4912, 0.1947, 0.6853], ["O", 0.6129, 0.3642, 0.6383], ["Ta", 0.6436, 0.5019, 0.9408], ["O", 0.6653, 0.8202, 0.6392], ["O", 0.5245, 0.825, 0.6919], ["O", 0.2532, 0.6245, 0.7991], ["Ta", 0.6377, 0.2056, 0.9349], ["Ta", 0.293, 0.0398, 0.774], ["Ta", 0.685, 0.2917, 0.7121], ["O", 0.2174, 0.0721, 0.9093], ["O", 0.1633, 0.4963, 0.7367], ["Pr", 0.2206, 0.3332, 0.7257], ["Ta", 0.3941, 0.6194, 0.7746], ["O", 0.5552, 0.5009, 0.853], ["O", 0.4366, 0.4881, 0.7491], ["O", 0.8044, 0.6229, 0.9603], ["O", 0.3057, 0.1547, 0.6375], ["O", 0.0816, 0.4955, 0.9159], ["O", 0.3608, 0.9355, 0.8012], ["O", 0.1422, 0.3229, 0.9585], ["O", 0.61, 0.0904, 0.7226], ["O", 0.4764, 0.7027, 0.8866], ["Ta", 0.0347, 0.5568, 0.7275], ["O", 0.3114, 0.5069, 0.8528], ["O", 0.0098, 0.0148, 0.8644], ["O", 0.0143, 0.1849, 0.9112], ["O", 0.8186, 0.3226, 0.9651], ["O", 0.3143, 0.2056, 0.961], ["O", 0.8156, 0.2517, 0.9151], ["O", 0.3307, 0.8915, 0.6911], ["Ta", 0.4751, 0.357, 0.7702], ["O", 0.0125, 0.6852, 0.6993], ["O", 0.0151, 0.0271, 0.638], ["O", 0.8466, 0.492, 0.8027], ["O", 0.6777, 0.3834, 0.9141], ["O", 0.7888, 0.0285, 0.8535], ["O", 0.0445, 0.2208, 0.6872], ["Ta", 0.1815, 0.4449, 0.8224], ["O", 0.1064, 0.2666, 0.8434], ["O", 0.5766, 0.3177, 0.7449], ["Ta", 0.9701, 0.3314, 0.9436], ["Ta", 0.9374, 0.8167, 0.8755], ["O", 0.9942, 0.327, 0.7984], ["O", 0.3171, 0.362, 0.9066], ["O", 0.1467, 0.7886, 0.9607], ["O", 0.052, 0.5149, 0.8368], ["O", 0.295, 0.4215, 0.7938], ["O", 0.8783, 0.6895, 0.8393], ["O", 0.0682, 0.5079, 0.6845], ["O", 0.8538, 0.1959, 0.6366], ["O", 0.809, 0.2779, 0.6851], ["O", 0.6753, 0.1732, 0.8118], ["Ta", 0.2006, 0.2091, 0.9334], ["O", 0.5022, 0.4999, 0.9628], ["O", 0.1404, 0.3211, 0.6389], ["O", 0.5425, 0.7075, 0.7953], ["Ta", 0.7094, 0.5247, 0.8297], ["O", 0.597, 0.5739, 0.9089], ["Pr", 0.089, 0.7105, 0.8067], ["Ta", 0.1934, 0.6779, 0.9393], ["O", 0.5639, 0.0551, 0.961], ["O", 0.4327, 0.1987, 0.7971], ["O", 0.3329, 0.3231, 0.6814], ["O", 0.1372, 0.8712, 0.8667], ["O", 0.3603, 0.6689, 0.6409], ["O", 0.4604, 0.0159, 0.6383], ["Ta", 0.4978, 0.0453, 0.8276], ["O", 0.8536, 0.4064, 0.7341], ["O", 0.0608, 0.5135, 0.9654], ["O", 0.8679, 0.1339, 0.9606], ["O", 0.073, 0.6731, 0.7576], ["O", 0.2877, 0.1982, 0.7549], ["Ta", 0.8593, 0.339, 0.8194], ["O", 0.0347, 0.0355, 0.9576], ["O", 0.169, 0.8148, 0.642], ["O", 0.5544, 0.5848, 0.6867], ["Ta", 0.3521, 0.037, 0.6663], ["O", 0.6812, 0.4413, 0.6936], ["Ta", 0.9669, 0.1561, 0.8688], ["O", 0.4972, 0.5206, 0.6381], ["Ta", 0.2998, 0.9829, 0.8909], ["O", 0.7412, 0.782, 0.8668], ["O", 0.2706, 0.8128, 0.9084], ["O", 0.7182, 0.383, 0.8482], ["Ta", 0.9728, 0.3221, 0.6633], ["O", 0.9049, 0.8823, 0.912], ["Ta", 0.1506, 0.161, 0.6614], ["Ta", 0.0274, 0.6519, 0.6606], ["O", 0.6106, 0.4921, 0.7948], ["O", 0.8842, 0.2789, 0.8567], ["Ta", 0.8484, 0.9712, 0.9381], ["O", 0.4033, 0.0817, 0.8562], ["O", 0.9968, 0.4853, 0.6367], ["O", 0.8814, 0.6523, 0.6412], ["O", 0.3431, 0.9643, 0.7439], ["Pr", 0.892, 0.4631, 0.8857], ["Ta", 0.5284, 0.4118, 0.6686], ["Ta", 0.4436, 0.5193, 0.8821], ["O", 0.1856, 0.0402, 0.6838], ["Ta", 0.4576, 0.9077, 0.7206], ["O", 0.1197, 0.9276, 0.7872], ["Ta", 0.644, 0.8744, 0.8741], ["Ta", 0.5185, 0.7028, 0.6624], ["O", 0.5931, 0.3164, 0.9623], ["O", 0.5227, 0.9165, 0.8479], ["O", 0.3409, 0.6901, 0.9594], ["O", 0.9254, 0.673, 0.8979], ["O", 0.4264, 0.7658, 0.7468], ["O", 0.7262, 0.8383, 0.9627]]}, "structure_after_r2scan": {"lattice_angstrom": [[9.567, 5.524, 0.0], [-9.567, 5.524, 0.0], [0.0, 0.0, 46.748]], "sites_fractional": [["Ga", 0.997, 0.4933, 0.5976], ["Ga", 0.1674, 0.8305, 0.6016], ["Ga", 0.9991, 0.9997, 0.5995], ["Ga", 0.1649, 0.3324, 0.5998], ["Ga", 0.3358, 0.6646, 0.602], ["Ga", 0.331, 0.1647, 0.5984], ["Ga", 0.4983, 0.497, 0.5995], ["Ga", 0.6681, 0.8313, 0.6001], ["Ga", 0.4971, 0.9997, 0.6006], ["Ga", 0.6599, 0.3338, 0.602], ["Ga", 0.8373, 0.6618, 0.603], ["Ga", 0.8326, 0.1665, 0.5987], ["N", 0.1682, 0.665, 0.5875], ["N", 0.3288, 0.996, 0.5863], ["N", 0.1652, 0.1663, 0.5857], ["N", 0.3321, 0.499, 0.5864], ["N", 0.5008, 0.8337, 0.5874], ["N", 0.4957, 0.3308, 0.5855], ["N", 0.6714, 0.6642, 0.5875], ["N", 0.8319, 0.9981, 0.5864], ["N", 0.6638, 0.168, 0.5876], ["N", 0.83, 0.4958, 0.5868], ["N", 0.0003, 0.8308, 0.588], ["N", 0.0003, 0.3308, 0.5847], ["Ga", 0.1679, 0.6672, 0.5452], ["Ga", 0.3324, 0.9991, 0.5446], ["Ga", 0.1667, 0.1672, 0.5444], ["Ga", 0.3329, 0.5, 0.5448], ["Ga", 0.4999, 0.8334, 0.5452], ["Ga", 0.4997, 0.3332, 0.5443], ["Ga", 0.6681, 0.6663, 0.5453], ["Ga", 0.8331, 0.9996, 0.5446], ["Ga", 0.6659, 0.1674, 0.5453], ["Ga", 0.8319, 0.4995, 0.545], ["Ga", 1.0, 0.8324, 0.5455], ["Ga", 0.0006, 0.333, 0.5438], ["N", 0.0, 0.5, 0.5309], ["N", 0.1667, 0.8333, 0.5309], ["N", 0.0, 0.0, 0.5309], ["N", 0.1667, 0.3333, 0.5309], ["N", 0.3333, 0.6667, 0.5309], ["N", 0.3333, 0.1667, 0.5309], ["N", 0.5, 0.5, 0.5309], ["N", 0.6667, 0.8333, 0.5309], ["N", 0.5, 0.0, 0.5309], ["N", 0.6667, 0.3333, 0.5309], ["N", 0.8333, 0.6667, 0.5309], ["N", 0.8333, 0.1667, 0.5309], ["Ga", 0.0, 0.5, 0.4891], ["Ga", 0.1667, 0.8333, 0.4891], ["Ga", 0.0, 0.0, 0.4891], ["Ga", 0.1667, 0.3333, 0.4891], ["Ga", 0.3333, 0.6667, 0.4891], ["Ga", 0.3333, 0.1667, 0.4891], ["Ga", 0.5, 0.5, 0.4891], ["Ga", 0.6667, 0.8333, 0.4891], ["Ga", 0.5, 0.0, 0.4891], ["Ga", 0.6667, 0.3333, 0.4891], ["Ga", 0.8333, 0.6667, 0.4891], ["Ga", 0.8333, 0.1667, 0.4891], ["N", 0.1667, 0.6667, 0.4754], ["N", 0.3333, 1.0, 0.4754], ["N", 0.1667, 0.1667, 0.4754], ["N", 0.3333, 0.5, 0.4754], ["N", 0.5, 0.8333, 0.4754], ["N", 0.5, 0.3333, 0.4754], ["N", 0.6667, 0.6667, 0.4754], ["N", 0.8333, 1.0, 0.4754], ["N", 0.6667, 0.1667, 0.4754], ["N", 0.8333, 0.5, 0.4754], ["N", 0.0, 0.8333, 0.4754], ["N", 1.0, 0.3333, 0.4754], ["Ga", 0.1667, 0.6667, 0.4335], ["Ga", 0.3333, 1.0, 0.4335], ["Ga", 0.1667, 0.1667, 0.4335], ["Ga", 0.3333, 0.5, 0.4335], ["Ga", 0.5, 0.8333, 0.4335], ["Ga", 0.5, 0.3333, 0.4335], ["Ga", 0.6667, 0.6667, 0.4335], ["Ga", 0.8333, 1.0, 0.4335], ["Ga", 0.6667, 0.1667, 0.4335], ["Ga", 0.8333, 0.5, 0.4335], ["Ga", 0.0, 0.8333, 0.4335], ["Ga", 1.0, 0.3333, 0.4335], ["N", 0.0, 0.5, 0.4198], ["N", 0.1667, 0.8333, 0.4198], ["N", 0.0, 0.0, 0.4198], ["N", 0.1667, 0.3333, 0.4198], ["N", 0.3333, 0.6667, 0.4198], ["N", 0.3333, 0.1667, 0.4198], ["N", 0.5, 0.5, 0.4198], ["N", 0.6667, 0.8333, 0.4198], ["N", 0.5, 0.0, 0.4198], ["N", 0.6667, 0.3333, 0.4198], ["N", 0.8333, 0.6667, 0.4198], ["N", 0.8333, 0.1667, 0.4198], ["Ga", 0.0, 0.5, 0.378], ["Ga", 0.1667, 0.8333, 0.378], ["Ga", 0.0, 0.0, 0.378], ["Ga", 0.1667, 0.3333, 0.378], ["Ga", 0.3333, 0.6667, 0.378], ["Ga", 0.3333, 0.1667, 0.378], ["Ga", 0.5, 0.5, 0.378], ["Ga", 0.6667, 0.8333, 0.378], ["Ga", 0.5, 0.0, 0.378], ["Ga", 0.6667, 0.3333, 0.378], ["Ga", 0.8333, 0.6667, 0.378], ["Ga", 0.8333, 0.1667, 0.378], ["N", 0.1667, 0.6667, 0.3643], ["N", 0.3333, 1.0, 0.3643], ["N", 0.1667, 0.1667, 0.3643], ["N", 0.3333, 0.5, 0.3643], ["N", 0.5, 0.8333, 0.3643], ["N", 0.5, 0.3333, 0.3643], ["N", 0.6667, 0.6667, 0.3643], ["N", 0.8333, 1.0, 0.3643], ["N", 0.6667, 0.1667, 0.3643], ["N", 0.8333, 0.5, 0.3643], ["N", 0.0, 0.8333, 0.3643], ["N", 1.0, 0.3333, 0.3643], ["H", 0.3333, 1.0, 0.3424], ["H", 0.1667, 0.1667, 0.3424], ["H", 0.3333, 0.5, 0.3424], ["H", 0.5, 0.8333, 0.3424], ["H", 0.6667, 0.6667, 0.3424], ["H", 0.6667, 0.1667, 0.3424], ["H", 0.8333, 0.5, 0.3424], ["H", 0.0, 0.8333, 0.3424], ["H", 1.0, 0.3333, 0.3424], ["Ga", 0.0001, 0.5019, 0.0019], ["Ga", 0.1655, 0.832, 0.9993], ["Ga", 0.0066, 0.007, 0.9988], ["Ga", 0.1686, 0.3344, 0.0001], ["Ga", 0.3326, 0.6693, 0.9977], ["Ga", 0.338, 0.1734, 0.0002], ["Ga", 0.5008, 0.5008, 0.0019], ["Ga", 0.6738, 0.8359, 0.9992], ["Ga", 0.5071, 0.0052, 0.9983], ["Ga", 0.6684, 0.3321, 0.0012], ["Ga", 0.8334, 0.6674, 0.0006], ["Ga", 0.8306, 0.1689, 0.9979], ["N", 0.1696, 0.6698, 0.0144], ["N", 0.3355, 0.0017, 0.0113], ["N", 0.1696, 0.1699, 0.014], ["N", 0.3328, 0.5033, 0.0127], ["N", 0.5033, 0.8347, 0.0113], ["N", 0.5015, 0.3349, 0.0153], ["N", 0.6685, 0.6696, 0.0143], ["N", 0.8378, 0.0039, 0.0132], ["N", 0.6672, 0.1665, 0.0151], ["N", 0.8337, 0.5013, 0.0143], ["N", 0.0009, 0.8368, 0.0126], ["N", 0.0018, 0.333, 0.0135], ["Ga", 0.1677, 0.6674, 0.0555], ["Ga", 0.3342, 0.0003, 0.0545], ["Ga", 0.1667, 0.167, 0.0555], ["Ga", 0.3327, 0.5007, 0.0551], ["Ga", 0.5006, 0.8336, 0.0543], ["Ga", 0.5001, 0.3333, 0.0561], ["Ga", 0.6672, 0.6676, 0.0557], ["Ga", 0.8341, 0.0009, 0.0548], ["Ga", 0.6671, 0.1665, 0.0558], ["Ga", 0.8331, 0.4999, 0.0558], ["Ga", 0.0002, 0.8341, 0.055], ["Ga", 0.9996, 0.3322, 0.0552], ["N", 0.0, 0.5, 0.0692], ["N", 0.1667, 0.8333, 0.0692], ["N", 0.0, 0.0, 0.0692], ["N", 0.1667, 0.3333, 0.0692], ["N", 0.3333, 0.6667, 0.0692], ["N", 0.3333, 0.1667, 0.0692], ["N", 0.5, 0.5, 0.0692], ["N", 0.6667, 0.8333, 0.0692], ["N", 0.5, 0.0, 0.0692], ["N", 0.6667, 0.3333, 0.0692], ["N", 0.8333, 0.6667, 0.0692], ["N", 0.8333, 0.1667, 0.0692], ["Ga", 0.0, 0.5, 0.1111], ["Ga", 0.1667, 0.8333, 0.1111], ["Ga", 0.0, 0.0, 0.1111], ["Ga", 0.1667, 0.3333, 0.1111], ["Ga", 0.3333, 0.6667, 0.1111], ["Ga", 0.3333, 0.1667, 0.1111], ["Ga", 0.5, 0.5, 0.1111], ["Ga", 0.6667, 0.8333, 0.1111], ["Ga", 0.5, 0.0, 0.1111], ["Ga", 0.6667, 0.3333, 0.1111], ["Ga", 0.8333, 0.6667, 0.1111], ["Ga", 0.8333, 0.1667, 0.1111], ["N", 0.1667, 0.6667, 0.1248], ["N", 0.3333, 1.0, 0.1248], ["N", 0.1667, 0.1667, 0.1248], ["N", 0.3333, 0.5, 0.1248], ["N", 0.5, 0.8333, 0.1248], ["N", 0.5, 0.3333, 0.1248], ["N", 0.6667, 0.6667, 0.1248], ["N", 0.8333, 1.0, 0.1248], ["N", 0.6667, 0.1667, 0.1248], ["N", 0.8333, 0.5, 0.1248], ["N", 0.0, 0.8333, 0.1248], ["N", 1.0, 0.3333, 0.1248], ["Ga", 0.1667, 0.6667, 0.1667], ["Ga", 0.3333, 1.0, 0.1667], ["Ga", 0.1667, 0.1667, 0.1667], ["Ga", 0.3333, 0.5, 0.1667], ["Ga", 0.5, 0.8333, 0.1667], ["Ga", 0.5, 0.3333, 0.1667], ["Ga", 0.6667, 0.6667, 0.1667], ["Ga", 0.8333, 1.0, 0.1667], ["Ga", 0.6667, 0.1667, 0.1667], ["Ga", 0.8333, 0.5, 0.1667], ["Ga", 0.0, 0.8333, 0.1667], ["Ga", 1.0, 0.3333, 0.1667], ["N", 0.0, 0.5, 0.1804], ["N", 0.1667, 0.8333, 0.1804], ["N", 0.0, 0.0, 0.1804], ["N", 0.1667, 0.3333, 0.1804], ["N", 0.3333, 0.6667, 0.1804], ["N", 0.3333, 0.1667, 0.1804], ["N", 0.5, 0.5, 0.1804], ["N", 0.6667, 0.8333, 0.1804], ["N", 0.5, 0.0, 0.1804], ["N", 0.6667, 0.3333, 0.1804], ["N", 0.8333, 0.6667, 0.1804], ["N", 0.8333, 0.1667, 0.1804], ["Ga", 0.0, 0.5, 0.2222], ["Ga", 0.1667, 0.8333, 0.2222], ["Ga", 0.0, 0.0, 0.2222], ["Ga", 0.1667, 0.3333, 0.2222], ["Ga", 0.3333, 0.6667, 0.2222], ["Ga", 0.3333, 0.1667, 0.2222], ["Ga", 0.5, 0.5, 0.2222], ["Ga", 0.6667, 0.8333, 0.2222], ["Ga", 0.5, 0.0, 0.2222], ["Ga", 0.6667, 0.3333, 0.2222], ["Ga", 0.8333, 0.6667, 0.2222], ["Ga", 0.8333, 0.1667, 0.2222], ["N", 0.1667, 0.6667, 0.2359], ["N", 0.3333, 1.0, 0.2359], ["N", 0.1667, 0.1667, 0.2359], ["N", 0.3333, 0.5, 0.2359], ["N", 0.5, 0.8333, 0.2359], ["N", 0.5, 0.3333, 0.2359], ["N", 0.6667, 0.6667, 0.2359], ["N", 0.8333, 1.0, 0.2359], ["N", 0.6667, 0.1667, 0.2359], ["N", 0.8333, 0.5, 0.2359], ["N", 0.0, 0.8333, 0.2359], ["N", 1.0, 0.3333, 0.2359], ["H", 0.3333, 1.0, 0.2577], ["H", 0.1667, 0.1667, 0.2577], ["H", 0.3333, 0.5, 0.2577], ["H", 0.5, 0.8333, 0.2577], ["H", 0.6667, 0.6667, 0.2577], ["H", 0.6667, 0.1667, 0.2577], ["H", 0.8333, 0.5, 0.2577], ["H", 0.0, 0.8333, 0.2577], ["H", 1.0, 0.3333, 0.2577], ["O", 0.7665, 0.9724, 0.8988], ["O", 0.5057, 0.1145, 0.9095], ["O", 0.4953, 0.182, 0.6865], ["O", 0.6218, 0.3596, 0.639], ["Ta", 0.6553, 0.5058, 0.9421], ["O", 0.6691, 0.814, 0.6395], ["O", 0.5202, 0.7996, 0.6932], ["O", 0.2604, 0.5987, 0.8005], ["Ta", 0.6525, 0.2122, 0.9361], ["Ta", 0.2909, 0.0115, 0.7756], ["Ta", 0.6885, 0.2751, 0.7129], ["O", 0.2331, 0.0707, 0.9098], ["O", 0.1639, 0.474, 0.7364], ["Pr", 0.2248, 0.3101, 0.7276], ["Ta", 0.4075, 0.6023, 0.7764], ["O", 0.5643, 0.4782, 0.8554], ["O", 0.4429, 0.4679, 0.7511], ["O", 0.8122, 0.631, 0.9617], ["O", 0.3164, 0.1572, 0.6385], ["O", 0.0909, 0.4786, 0.9156], ["O", 0.3594, 0.9085, 0.8027], ["O", 0.1475, 0.3206, 0.9587], ["O", 0.6126, 0.0714, 0.7235], ["O", 0.5063, 0.7031, 0.8809], ["Ta", 0.0374, 0.539, 0.7284], ["O", 0.3139, 0.4859, 0.8551], ["O", 0.02, 0.9857, 0.8695], ["O", 0.0267, 0.1646, 0.9111], ["O", 0.8194, 0.3029, 0.968], ["O", 0.3196, 0.2033, 0.9617], ["O", 0.827, 0.2502, 0.9161], ["O", 0.3391, 0.8837, 0.6922], ["Ta", 0.4798, 0.3345, 0.7726], ["O", 0.0151, 0.6706, 0.7007], ["O", 0.0215, 0.0228, 0.6384], ["O", 0.8605, 0.4748, 0.8064], ["O", 0.71, 0.3995, 0.9159], ["O", 0.823, 0.0023, 0.8427], ["O", 0.0534, 0.2144, 0.6879], ["Ta", 0.19, 0.4187, 0.824], ["O", 0.1171, 0.239, 0.8444], ["O", 0.5798, 0.2987, 0.7463], ["Ta", 0.9807, 0.3313, 0.9443], ["Ta", 0.9672, 0.7958, 0.8809], ["O", 0.0045, 0.3031, 0.8], ["O", 0.3322, 0.3613, 0.9084], ["O", 0.1446, 0.7957, 0.9605], ["O", 0.0603, 0.4859, 0.8395], ["O", 0.3103, 0.4013, 0.7964], ["O", 0.8953, 0.6337, 0.8516], ["O", 0.0737, 0.4992, 0.6847], ["O", 0.8609, 0.192, 0.6369], ["O", 0.816, 0.2655, 0.6863], ["O", 0.6893, 0.1588, 0.8086], ["Ta", 0.2114, 0.2067, 0.9327], ["O", 0.5102, 0.5017, 0.9631], ["O", 0.1479, 0.3168, 0.6395], ["O", 0.5528, 0.6864, 0.7982], ["Ta", 0.7201, 0.4956, 0.8332], ["O", 0.6096, 0.5761, 0.9098], ["Pr", 0.1035, 0.6864, 0.8088], ["Ta", 0.1736, 0.6814, 0.9362], ["O", 0.5676, 0.0558, 0.961], ["O", 0.4397, 0.1695, 0.7983], ["O", 0.34, 0.3165, 0.6838], ["O", 0.16, 0.8658, 0.8673], ["O", 0.3661, 0.6632, 0.641], ["O", 0.4631, 0.0085, 0.6387], ["Ta", 0.5093, 0.0362, 0.8254], ["O", 0.8561, 0.3893, 0.7354], ["O", 0.039, 0.514, 0.963], ["O", 0.8778, 0.1277, 0.9588], ["O", 0.076, 0.6464, 0.76], ["O", 0.2895, 0.1759, 0.758], ["Ta", 0.8671, 0.3117, 0.8205], ["O", 0.0405, 0.0266, 0.958], ["O", 0.173, 0.8105, 0.6431], ["O", 0.5742, 0.5786, 0.686], ["Ta", 0.3551, 0.0249, 0.6674], ["O", 0.6856, 0.4251, 0.6947], ["Ta", 0.9705, 0.124, 0.8678], ["O", 0.4926, 0.5068, 0.6387], ["Ta", 0.3242, 0.9884, 0.8913], ["O", 0.7728, 0.7614, 0.8652], ["O", 0.3021, 0.8273, 0.9098], ["O", 0.713, 0.3441, 0.8496], ["Ta", 0.9808, 0.3159, 0.664], ["O", 0.9094, 0.8453, 0.9155], ["Ta", 0.1582, 0.1555, 0.6616], ["Ta", 0.0299, 0.6447, 0.6615], ["O", 0.616, 0.4602, 0.7983], ["O", 0.8836, 0.2466, 0.8583], ["Ta", 0.8667, 0.9683, 0.9364], ["O", 0.4245, 0.0732, 0.856], ["O", 0.0, 0.4803, 0.6373], ["O", 0.8859, 0.6491, 0.6418], ["O", 0.3411, 0.9366, 0.7454], ["Pr", 0.9104, 0.4525, 0.8849], ["Ta", 0.534, 0.4014, 0.6694], ["Ta", 0.4591, 0.514, 0.8824], ["O", 0.1907, 0.0328, 0.6842], ["Ta", 0.4623, 0.8888, 0.7219], ["O", 0.1195, 0.8983, 0.7896], ["Ta", 0.679, 0.8615, 0.8664], ["Ta", 0.5234, 0.69, 0.662], ["O", 0.603, 0.321, 0.9629], ["O", 0.5538, 0.9184, 0.8446], ["O", 0.314, 0.6791, 0.9581], ["O", 0.0123, 0.678, 0.9059], ["O", 0.4385, 0.7509, 0.7493], ["O", 0.7279, 0.8477, 0.9605]]}, "definitions": "The barrier for holes is the channel's valence edge less the insulator's, and that for electrons is the insulator's conduction edge less the channel's. By our own rule, the glass's valence edge passes over one filled level for every 20 anions, which in oxides usually puts it 0.2 to 0.7 eV under the highest, and with nitrogen can put it further. Its conduction edge passes over up to as many empty levels that are spread over fewer than ten atoms.", "run_times": ["r²SCAN and HSE06 on the channel's crystal in our DFT code (4 atoms): 11 s on 16 vCPUs (Intel Xeon).", "melt, quench and vibrations of the glass with PET-MAD, 6 runs (102 atoms): 1,433 to 1,548 s each on 4 vCPUs (AMD EPYC).", "r²SCAN relaxation of the glass in our DFT code, 6 runs (102 atoms): 159 to 474 s each on 16 vCPUs (AMD EPYC, Intel Xeon).", "levels of the glass in our DFT code, once with HSE06 and twice with dielectric-dependent PBE0, 6 runs (102 atoms): 271 to 498 s each on 16 vCPUs (AMD EPYC).", "melt and quench of the insulator on the channel with PET-MAD, 10 runs (279 atoms): 609 to 1,985 s each on 16 vCPUs (AMD EPYC, Intel Xeon).", "r²SCAN relaxation of the stack in our DFT code, 10 runs (369 atoms): 540 to 1,091 s each on 16 vCPUs (AMD EPYC, Intel Xeon)."]}